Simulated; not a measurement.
{"formula": "MgSiO3", "space_group": "Pbcn", "property": "refractive index and optical absorption", "method": {"name": "r²SCAN by independent particles, moved to HSE06's gap, without excitons, local fields, phonons or spin–orbit coupling", "program": "dft", "known_error": "In our tests on 54 crystals with direct gaps over 1.2 eV, it missed the refractive index measured below the gap by 3% on average, while Abbe numbers were about a quarter too high, and absorption near the edge was often only half the measured."}, "notes": ["The onsets share the error of HSE06's gap. In our tests on 19 crystals other than halides to which it gave over 6 eV, HSE06 missed the measured gap, mostly an edge of absorption, by 0.65 eV on average, and was usually too narrow.", "The remaining notes are on the crystal's structure and ground state.", "A real form can lie above another if it is made at high pressure or temperature. DFT can also misrank two forms, as r²SCAN puts rutile above anatase, and hcp Co above bcc.", "The gap in r²SCAN is typically 20 to 30% too narrow, by our tests."], "caution": "The crystal's structure or ground state is in some doubt; see the notes after the results.", "values": {"refractive_index_at_long_wavelengths": 1.61, "electronic_permittivity": 2.59, "refractive_index_at_589_nm": 1.62, "refractive_index_at_589_nm_by_polarisation": {"along a": 1.63, "along b": 1.62, "along c": 1.61}, "birefringence_at_long_wavelengths": 0.011, "birefringence_at_589_nm": 0.011, "abbe_number": 80, "onset_of_direct_absorption_at_1_per_μm_eV": 7.16, "onset_above_band_gap_eV": 0.53, "onset_of_direct_absorption_at_10_per_μm_eV": 8.2, "direct_absorption_at_589_nm_per_μm": 0, "efficiency_of_an_ideal_solar_cell_0.5_μm_thick_by_direct_absorption_percent": 0.0}, "measured": ["Measured on MgSiO3 (Pbca): electronic permittivity 2.66 (along c, 60 K, polarised infrared reflectance).", "Measured on MgSiO3 (Pbca): electronic permittivity 2.69 (along b, 60 K, polarised infrared reflectance).", "Measured on MgSiO3 (enstatite (orthorhombic)): refractive index 1.65 (at 589 nm, single value).", "Measured on MgSiO3 (clinoenstatite): refractive index 1.66 (at 589 nm, single value).", "Measured on MgSiO3 (enstatite): refractive index 1.65 (approximate average index).", "Measured on MgSiO3 (clinoenstatite, P21/c): refractive index 1.66 (at 589 nm).", "Measured on MgSiO3 (clinoenstatite): refractive index 1.66 (at 589 nm, single listed index).", "Measured on MgSiO3 (clinoenstatite, P21/c): refractive index 1.654 (at 589 nm).", "Measured: size of the birefringence 0.01 (protoenstatite, at 589 nm)."], "structure": {"cell": {"a": 9.264, "b": 8.727, "c": 5.318}, "sites": [["Mg", "4c", 0, 0.0962, 0.25], ["Mg", "4c", 0, 0.7372, 0.25], ["Si", "8d", 0.2078, 0.4088, 0.0662], ["O", "8d", 0.1181, 0.0939, 0.5783], ["O", "8d", 0.123, 0.2502, 0.0696], ["O", "8d", 0.1505, 0.5247, 0.2899]], "relaxed_in": "r²SCAN", "starting_structure": "a calculated one from the Materials Project"}, "ground_state": {"method": "r²SCAN", "program": "dft", "energy_above_hull_meV_per_atom": 6, "magnetic_order": "none"}, "notes_on_the_results": {"notes": ["Every transition is moved up by 1.09 eV, which makes the least direct gap 6.63 eV, as in HSE06. That is also its band gap.", "The transition across r²SCAN's least direct gap, at Γ, is weak: its Kane energy 2|p|²/m is 0.68 eV, as a mean over polarisations (0.00 along a, 0.00 along b and 2.0 along c). The first transition at that point whose mean Kane energy is 1 eV or more lies 0.75 eV higher.", "Direct absorption that is under 1 per μm, but can still matter in a thick piece, begins at the least direct gap of 6.63 eV.", "Some polarisation reaches 1 per μm at 6.69 eV, and at 7.39 eV all of them do, a spread of 0.70 eV. By axis, it is first reached at 7.39 eV along a, 7.39 eV along b and 6.69 eV along c.", "Up to 14 eV, the mean ε₂, smoothed by 0.1 eV, has a peak of 3.1 at 12.0 eV.", "The remaining notes are on the crystal's structure and ground state.", "The crystal's relaxation moved far from the starting structure.", "The crystal lies 6 meV per atom above another structure of this formula, a measured one (COD 1548551) in space group P2_1/c."]}, "run_times": {"this_property": ["HSE06 single point with band energies (40 atoms, 18 k-points, bands at 6 k-points): 32 s on 16 vCPUs (AMD EPYC).", "r²SCAN single point with independent-particle optics (40 atoms, 54 k-points, 236 bands, k·p interpolation between the k-points): 39 s on 16 vCPUs (AMD EPYC).", "r²SCAN single point with independent-particle optics (40 atoms, 54 k-points, 1 k-point for the optics, 73 empty bands): 14 s on 16 vCPUs (AMD EPYC).", "Together these used 23 vCPU-minutes."]}}